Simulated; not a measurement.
{"material": "amorphous Al₀.₈Sn₀.₂O₁.₆ on 4H-SiC", "family": "amorphous insulators on GaN and silicon carbide", "design": {"channel": "4H-SiC", "host": "Al", "guest": "Sn", "share": 0.2, "nitrogen": 0}, "what": "one periodic stack of amorphous Al₀.₈Sn₀.₂O₁.₆ and 4H-SiC(0001), with two interfaces", "formula": "Al36Sn9C120H24O84Si120", "method": "Quenched from the melt with the learned potential PET-MAD, and partly relaxed in r²SCAN with the channel's inner planes held. The barriers use this stack's line-up, HSE06 edges for the channel, and dielectric-dependent PBE0 edges for the vibrating glass. The channel is two mirrored halves, whose backs are capped with hydrogen and face each other across a gap.", "check_against_measurements": {"summary": "Barriers for holes were compared with 18 photoemission values from three groups, mostly of simple oxides on GaN. A change of insulator within one group's values was 0.63 eV off, against 1.03 eV for predicting no change, but among the metal oxides alone it was hardly better than predicting no change. Barriers for electrons failed the same check (1.6 eV off, no better than no change), and oxynitrides, the interface's own dipole and the other properties are unchecked.", "properties": {"barrier for holes": {"bar": "missed, with an error in a change of 0.63 eV, where 0.5 was allowed and predicting no change gives 1.03", "least_change_taken_as_resolved": "0.65 eV"}}, "failed": {"barrier for electrons": "an error in a change of 1.63 eV, against a bar of 0.50 and 1.60 for predicting no change"}}, "known_limit": "Against 12 measured cases on GaN and SiC, ten of this method's conduction edges were within about 0.8 eV, as often high as low. MgO's was about 3 eV too low, and that of an oxide of Al and Ti 1.5 eV too high. So a change in the barrier for electrons between insulators was no better than predicting none.", "caveats": ["By our own rule, a cell is partly crystallised if its cations' strongest Bragg peak is over half a perfect crystal's. Glassy ones have 0.15 to 0.4 of it, and some lie between.", "The hybrid's gaps of these glasses can miss those of real films by about 2 eV either way. Silica's is 9.9 eV against a measured 8.9 (Afanas'ev and Stesmans, 2000), and MgO's barriers on GaN are 2.3 eV for holes and 0.1 for electrons, against a measured 1.2 and 2.8 (Supardan and colleagues, 2019)."], "against_photoemission": "This very pair wasn't compared. In the check's Al₂O₃ on 4H-SiC, the insulator's conduction edge over the channel's valence edge is 0.82 eV below one group's measured value, and the barrier for holes is 0.71 eV above one group's measured value. This design may miss by another amount.", "quench_ps": 14.1, "partly_crystallised": false, "strongest_bragg_peak_of_the_cations": 0.218, "barriers_ev": {"electrons": -0.347, "holes": 2.695}, "r2scan_gap_at_one_k_point_ev": 1.54, "largest_force_left_ev_angstrom": 0.861, "structure_from_learned_potential": {"lattice_angstrom": [[9.228, 5.328, 0.0], [-9.228, 5.328, 0.0], [0.0, 0.0, 44.474]], "sites_fractional": [["Si", 0.0003, 0.5026, 0.6167], ["Si", 0.1629, 0.8328, 0.6171], ["Si", 0.0029, 0.0028, 0.6152], ["Si", 0.1581, 0.3307, 0.6161], ["Si", 0.3317, 0.6702, 0.6171], ["Si", 0.3322, 0.176, 0.6174], ["Si", 0.5022, 0.5045, 0.6172], ["Si", 0.6636, 0.8343, 0.6167], ["Si", 0.5018, 0.0042, 0.6171], ["Si", 0.6637, 0.3334, 0.6169], ["Si", 0.8331, 0.6751, 0.6163], ["Si", 0.8306, 0.1707, 0.6165], ["C", 0.1662, 0.6687, 0.602], ["C", 0.3327, 0.0042, 0.6043], ["C", 0.1664, 0.1701, 0.6009], ["C", 0.3312, 0.501, 0.6038], ["C", 0.4986, 0.8359, 0.6023], ["C", 0.4999, 0.3377, 0.6022], ["C", 0.6648, 0.6699, 0.6016], ["C", 0.832, 0.0019, 0.6031], ["C", 0.6648, 0.1682, 0.6014], ["C", 0.8324, 0.5039, 0.6035], ["C", 0.0005, 0.8356, 0.6009], ["C", 0.9963, 0.3356, 0.6012], ["Si", 0.1665, 0.6669, 0.5599], ["Si", 0.3331, 0.0011, 0.5607], ["Si", 0.1669, 0.1673, 0.5594], ["Si", 0.3329, 0.5001, 0.5605], ["Si", 0.4997, 0.8339, 0.5599], ["Si", 0.4998, 0.3341, 0.56], ["Si", 0.666, 0.6671, 0.5596], ["Si", 0.8329, 0.0001, 0.5602], ["Si", 0.6663, 0.1668, 0.5596], ["Si", 0.8331, 0.5006, 0.5604], ["Si", 0.0001, 0.8334, 0.5594], ["Si", 0.9992, 0.3336, 0.5595], ["C", 0.1667, 0.5, 0.5455], ["C", 0.3333, 0.8333, 0.5455], ["C", 0.1667, 1.0, 0.5455], ["C", 0.3333, 0.3333, 0.5455], ["C", 0.5, 0.6667, 0.5455], ["C", 0.5, 0.1667, 0.5455], ["C", 0.6667, 0.5, 0.5455], ["C", 0.8333, 0.8333, 0.5455], ["C", 0.6667, 1.0, 0.5455], ["C", 0.8333, 0.3333, 0.5455], ["C", 0.0, 0.6667, 0.5455], ["C", 0.0, 0.1667, 0.5455], ["Si", 0.1667, 0.5, 0.503], ["Si", 0.3333, 0.8333, 0.503], ["Si", 0.1667, 1.0, 0.503], ["Si", 0.3333, 0.3333, 0.503], ["Si", 0.5, 0.6667, 0.503], ["Si", 0.5, 0.1667, 0.503], ["Si", 0.6667, 0.5, 0.503], ["Si", 0.8333, 0.8333, 0.503], ["Si", 0.6667, 1.0, 0.503], ["Si", 0.8333, 0.3333, 0.503], ["Si", 0.0, 0.6667, 0.503], ["Si", 0.0, 0.1667, 0.503], ["C", 0.1667, 0.6667, 0.4888], ["C", 0.3333, 0.0, 0.4888], ["C", 0.1667, 0.1667, 0.4888], ["C", 0.3333, 0.5, 0.4888], ["C", 0.5, 0.8333, 0.4888], ["C", 0.5, 0.3333, 0.4888], ["C", 0.6667, 0.6667, 0.4888], ["C", 0.8333, 0.0, 0.4888], ["C", 0.6667, 0.1667, 0.4888], ["C", 0.8333, 0.5, 0.4888], ["C", 0.0, 0.8333, 0.4888], ["C", 0.0, 0.3333, 0.4888], ["Si", 0.1667, 0.6667, 0.4463], ["Si", 0.3333, 0.0, 0.4463], ["Si", 0.1667, 0.1667, 0.4463], ["Si", 0.3333, 0.5, 0.4463], ["Si", 0.5, 0.8333, 0.4463], ["Si", 0.5, 0.3333, 0.4463], ["Si", 0.6667, 0.6667, 0.4463], ["Si", 0.8333, 0.0, 0.4463], ["Si", 0.6667, 0.1667, 0.4463], ["Si", 0.8333, 0.5, 0.4463], ["Si", 0.0, 0.8333, 0.4463], ["Si", 0.0, 0.3333, 0.4463], ["C", 1.0, 0.5, 0.4323], ["C", 0.1667, 0.8333, 0.4323], ["C", 0.0, 0.0, 0.4323], ["C", 0.1667, 0.3333, 0.4323], ["C", 0.3333, 0.6667, 0.4323], ["C", 0.3333, 0.1667, 0.4323], ["C", 0.5, 0.5, 0.4323], ["C", 0.6667, 0.8333, 0.4323], ["C", 0.5, 1.0, 0.4323], ["C", 0.6667, 0.3333, 0.4323], ["C", 0.8333, 0.6667, 0.4323], ["C", 0.8333, 0.1667, 0.4323], ["Si", 1.0, 0.5, 0.3897], ["Si", 0.1667, 0.8333, 0.3897], ["Si", 0.0, 0.0, 0.3897], ["Si", 0.1667, 0.3333, 0.3897], ["Si", 0.3333, 0.6667, 0.3897], ["Si", 0.3333, 0.1667, 0.3897], ["Si", 0.5, 0.5, 0.3897], ["Si", 0.6667, 0.8333, 0.3897], ["Si", 0.5, 1.0, 0.3897], ["Si", 0.6667, 0.3333, 0.3897], ["Si", 0.8333, 0.6667, 0.3897], ["Si", 0.8333, 0.1667, 0.3897], ["C", 0.1667, 0.6667, 0.3755], ["C", 0.3333, 0.0, 0.3755], ["C", 0.1667, 0.1667, 0.3755], ["C", 0.3333, 0.5, 0.3755], ["C", 0.5, 0.8333, 0.3755], ["C", 0.5, 0.3333, 0.3755], ["C", 0.6667, 0.6667, 0.3755], ["C", 0.8333, 0.0, 0.3755], ["C", 0.6667, 0.1667, 0.3755], ["C", 0.8333, 0.5, 0.3755], ["C", 0.0, 0.8333, 0.3755], ["C", 0.0, 0.3333, 0.3755], ["H", 0.1667, 0.6667, 0.3515], ["H", 0.3333, 0.0, 0.3515], ["H", 0.1667, 0.1667, 0.3515], ["H", 0.3333, 0.5, 0.3515], ["H", 0.5, 0.8333, 0.3515], ["H", 0.5, 0.3333, 0.3515], ["H", 0.6667, 0.6667, 0.3515], ["H", 0.8333, 0.0, 0.3515], ["H", 0.6667, 0.1667, 0.3515], ["H", 0.8333, 0.5, 0.3515], ["H", 0.0, 0.8333, 0.3515], ["H", 0.0, 0.3333, 0.3515], ["Si", 0.9985, 0.5017, 0.0016], ["Si", 0.1651, 0.8321, 0.0004], ["Si", 0.0121, 0.0066, 0.9988], ["Si", 0.1658, 0.3373, 0.9996], ["Si", 0.332, 0.6693, 0.9991], ["Si", 0.3386, 0.1711, 0.0008], ["Si", 0.4973, 0.497, 0.9983], ["Si", 0.6657, 0.8338, 0.9999], ["Si", 0.5036, 0.0027, 0.9998], ["Si", 0.6713, 0.3338, 0.9998], ["Si", 0.8344, 0.6788, 0.9985], ["Si", 0.8298, 0.1587, 0.9982], ["C", 0.1666, 0.6671, 0.0149], ["C", 0.3339, 0.9992, 0.0139], ["C", 0.172, 0.1741, 0.0146], ["C", 0.334, 0.5036, 0.0136], ["C", 0.4995, 0.8345, 0.0139], ["C", 0.5051, 0.336, 0.0142], ["C", 0.6643, 0.6663, 0.0133], ["C", 0.8373, 0.9977, 0.0136], ["C", 0.6678, 0.1666, 0.0146], ["C", 0.8331, 0.5068, 0.0133], ["C", 0.0021, 0.8357, 0.0145], ["C", 0.9956, 0.3314, 0.0137], ["Si", 0.1669, 0.6669, 0.0568], ["Si", 0.3334, 0.9998, 0.0563], ["Si", 0.1672, 0.1681, 0.0564], ["Si", 0.3337, 0.5008, 0.056], ["Si", 0.4997, 0.8333, 0.0563], ["Si", 0.5008, 0.334, 0.0564], ["Si", 0.6664, 0.6663, 0.056], ["Si", 0.8343, 0.9995, 0.0559], ["Si", 0.6668, 0.1663, 0.0564], ["Si", 0.8329, 0.5015, 0.0562], ["Si", 0.0001, 0.8336, 0.0564], ["Si", 0.9987, 0.3323, 0.0562], ["C", 0.1667, 0.5, 0.0706], ["C", 0.3333, 0.8333, 0.0706], ["C", 0.1667, 1.0, 0.0706], ["C", 0.3333, 0.3333, 0.0706], ["C", 0.5, 0.6667, 0.0706], ["C", 0.5, 0.1667, 0.0706], ["C", 0.6667, 0.5, 0.0706], ["C", 0.8333, 0.8333, 0.0706], ["C", 0.6667, 1.0, 0.0706], ["C", 0.8333, 0.3333, 0.0706], ["C", 0.0, 0.6667, 0.0706], ["C", 0.0, 0.1667, 0.0706], ["Si", 0.1667, 0.5, 0.1132], ["Si", 0.3333, 0.8333, 0.1132], ["Si", 0.1667, 1.0, 0.1132], ["Si", 0.3333, 0.3333, 0.1132], ["Si", 0.5, 0.6667, 0.1132], ["Si", 0.5, 0.1667, 0.1132], ["Si", 0.6667, 0.5, 0.1132], ["Si", 0.8333, 0.8333, 0.1132], ["Si", 0.6667, 1.0, 0.1132], ["Si", 0.8333, 0.3333, 0.1132], ["Si", 0.0, 0.6667, 0.1132], ["Si", 0.0, 0.1667, 0.1132], ["C", 0.1667, 0.6667, 0.1274], ["C", 0.3333, 0.0, 0.1274], ["C", 0.1667, 0.1667, 0.1274], ["C", 0.3333, 0.5, 0.1274], ["C", 0.5, 0.8333, 0.1274], ["C", 0.5, 0.3333, 0.1274], ["C", 0.6667, 0.6667, 0.1274], ["C", 0.8333, 0.0, 0.1274], ["C", 0.6667, 0.1667, 0.1274], ["C", 0.8333, 0.5, 0.1274], ["C", 0.0, 0.8333, 0.1274], ["C", 0.0, 0.3333, 0.1274], ["Si", 0.1667, 0.6667, 0.1699], ["Si", 0.3333, 0.0, 0.1699], ["Si", 0.1667, 0.1667, 0.1699], ["Si", 0.3333, 0.5, 0.1699], ["Si", 0.5, 0.8333, 0.1699], ["Si", 0.5, 0.3333, 0.1699], ["Si", 0.6667, 0.6667, 0.1699], ["Si", 0.8333, 0.0, 0.1699], ["Si", 0.6667, 0.1667, 0.1699], ["Si", 0.8333, 0.5, 0.1699], ["Si", 0.0, 0.8333, 0.1699], ["Si", 0.0, 0.3333, 0.1699], ["C", 1.0, 0.5, 0.1839], ["C", 0.1667, 0.8333, 0.1839], ["C", 0.0, 0.0, 0.1839], ["C", 0.1667, 0.3333, 0.1839], ["C", 0.3333, 0.6667, 0.1839], ["C", 0.3333, 0.1667, 0.1839], ["C", 0.5, 0.5, 0.1839], ["C", 0.6667, 0.8333, 0.1839], ["C", 0.5, 1.0, 0.1839], ["C", 0.6667, 0.3333, 0.1839], ["C", 0.8333, 0.6667, 0.1839], ["C", 0.8333, 0.1667, 0.1839], ["Si", 1.0, 0.5, 0.2265], ["Si", 0.1667, 0.8333, 0.2265], ["Si", 0.0, 0.0, 0.2265], ["Si", 0.1667, 0.3333, 0.2265], ["Si", 0.3333, 0.6667, 0.2265], ["Si", 0.3333, 0.1667, 0.2265], ["Si", 0.5, 0.5, 0.2265], ["Si", 0.6667, 0.8333, 0.2265], ["Si", 0.5, 1.0, 0.2265], ["Si", 0.6667, 0.3333, 0.2265], ["Si", 0.8333, 0.6667, 0.2265], ["Si", 0.8333, 0.1667, 0.2265], ["C", 0.1667, 0.6667, 0.2406], ["C", 0.3333, 0.0, 0.2406], ["C", 0.1667, 0.1667, 0.2406], ["C", 0.3333, 0.5, 0.2406], ["C", 0.5, 0.8333, 0.2406], ["C", 0.5, 0.3333, 0.2406], ["C", 0.6667, 0.6667, 0.2406], ["C", 0.8333, 0.0, 0.2406], ["C", 0.6667, 0.1667, 0.2406], ["C", 0.8333, 0.5, 0.2406], ["C", 0.0, 0.8333, 0.2406], ["C", 0.0, 0.3333, 0.2406], ["H", 0.1667, 0.6667, 0.2647], ["H", 0.3333, 0.0, 0.2647], ["H", 0.1667, 0.1667, 0.2647], ["H", 0.3333, 0.5, 0.2647], ["H", 0.5, 0.8333, 0.2647], ["H", 0.5, 0.3333, 0.2647], ["H", 0.6667, 0.6667, 0.2647], ["H", 0.8333, 0.0, 0.2647], ["H", 0.6667, 0.1667, 0.2647], ["H", 0.8333, 0.5, 0.2647], ["H", 0.0, 0.8333, 0.2647], ["H", 0.0, 0.3333, 0.2647], ["Al", 0.3716, 0.3723, 0.7711], ["O", 0.2919, 0.7793, 0.703], ["Al", 0.1589, 0.0456, 0.8853], ["O", 0.7724, 0.708, 0.7509], ["O", 0.9832, 0.3458, 0.7507], ["Al", 0.0163, 0.8518, 0.6766], ["O", 0.1836, 0.2911, 0.7593], ["Al", 0.7733, 0.4191, 0.8445], ["O", 0.6918, 0.2338, 0.8528], ["O", 0.9042, 0.1607, 0.8714], ["O", 0.927, 0.4472, 0.8658], ["Sn", 0.4875, 0.3686, 0.6874], ["O", 0.6569, 0.2058, 0.7509], ["O", 0.0522, 0.0154, 0.964], ["O", 0.203, 0.9492, 0.8063], ["Al", 0.0222, 0.1632, 0.8419], ["O", 0.4642, 0.6482, 0.8613], ["O", 0.563, 0.7173, 0.7075], ["O", 0.5259, 0.5217, 0.6539], ["O", 0.5603, 0.312, 0.9151], ["O", 0.0093, 0.0099, 0.8633], ["O", 0.8601, 0.5194, 0.7469], ["Al", 0.1086, 0.6519, 0.8758], ["O", 0.6758, 0.1373, 0.9129], ["Al", 0.5286, 0.1505, 0.9313], ["O", 0.3131, 0.6771, 0.9622], ["O", 0.6051, 0.0081, 0.7078], ["O", 0.292, 0.3352, 0.6998], ["Al", 0.1256, 0.6391, 0.683], ["O", 0.8715, 0.4573, 0.8106], ["Al", 0.841, 0.643, 0.7215], ["Sn", 0.9787, 0.6295, 0.7835], ["Al", 0.6554, 0.0827, 0.8302], ["O", 0.4897, 0.8501, 0.9151], ["O", 0.1418, 0.8132, 0.6533], ["O", 0.6473, 0.8201, 0.6539], ["Al", 0.3361, 0.8346, 0.9362], ["O", 0.2796, 0.8228, 0.8662], ["O", 0.1229, 0.3027, 0.6518], ["Al", 0.6794, 0.993, 0.9364], ["O", 0.4677, 0.9699, 0.8283], ["O", 0.1244, 0.0178, 0.6998], ["O", 0.7153, 0.5422, 0.8487], ["O", 0.9947, 0.5099, 0.9648], ["Al", 0.977, 0.323, 0.6767], ["Sn", 0.3894, 0.6952, 0.7963], ["O", 0.1251, 0.7814, 0.7558], ["O", 0.8423, 0.7149, 0.9614], ["O", 0.6757, 0.5476, 0.7002], ["O", 0.9474, 0.0382, 0.8068], ["O", 0.3486, 0.0029, 0.924], ["O", 0.3938, 0.3192, 0.8065], ["O", 0.0136, 0.4982, 0.6532], ["O", 0.4316, 0.844, 0.7593], ["O", 0.8199, 0.3049, 0.6987], ["Al", 0.8249, 0.9598, 0.8765], ["O", 0.1648, 0.6785, 0.9161], ["O", 0.6522, 0.8271, 0.9631], ["O", 0.9978, 0.6919, 0.6985], ["O", 0.6467, 0.3133, 0.6527], ["Al", 0.6091, 0.6034, 0.8706], ["O", 0.6093, 0.6071, 0.9109], ["O", 0.3536, 0.1728, 0.9648], ["Al", 0.1492, 0.3528, 0.7232], ["O", 0.2021, 0.294, 0.8526], ["Al", 0.9693, 0.0083, 0.7199], ["Al", 0.5972, 0.6856, 0.7463], ["Sn", 0.9698, 0.1975, 0.7791], ["O", 0.4942, 0.4925, 0.9622], ["O", 0.7637, 0.7805, 0.8622], ["Al", 0.04, 0.4688, 0.8293], ["O", 0.289, 0.4722, 0.9095], ["Sn", 0.6464, 0.0046, 0.755], ["O", 0.8072, 0.1266, 0.9631], ["O", 0.476, 0.3442, 0.7447], ["O", 0.4324, 0.5606, 0.7642], ["O", 0.0209, 0.19, 0.7013], ["O", 0.1183, 0.4753, 0.7005], ["O", 0.1611, 0.8268, 0.9631], ["O", 0.3031, 0.0986, 0.8581], ["O", 0.6897, 0.326, 0.9635], ["O", 0.0238, 0.7276, 0.8556], ["O", 0.0795, 0.9043, 0.9133], ["Al", 0.2067, 0.0455, 0.9409], ["O", 0.8356, 0.7088, 0.6519], ["Al", 0.2972, 0.9518, 0.8372], ["Sn", 0.4702, 0.8348, 0.8701], ["O", 0.8573, 0.8353, 0.6997], ["Al", 0.8348, 0.4289, 0.9378], ["Al", 0.6923, 0.7037, 0.6784], ["O", 0.241, 0.1855, 0.9133], ["Al", 0.3536, 0.2745, 0.8435], ["O", 0.1414, 0.6061, 0.8004], ["Al", 0.4932, 0.1953, 0.739], ["Al", 0.1608, 0.1745, 0.6762], ["Al", 0.855, 0.8682, 0.7792], ["Al", 0.0143, 0.7416, 0.9337], ["O", 0.1807, 0.5434, 0.8583], ["O", 0.8511, 0.0459, 0.7455], ["O", 0.0184, 0.3026, 0.8182], ["O", 0.6586, 0.8303, 0.7746], ["Al", 0.8302, 0.3463, 0.7368], ["O", 0.0259, 0.0064, 0.6511], ["O", 0.7766, 0.9166, 0.9151], ["Sn", 0.4855, 0.8286, 0.683], ["O", 0.9363, 0.3586, 0.9188], ["O", 0.3296, 0.6835, 0.6539], ["O", 0.8797, 0.5843, 0.9179], ["Sn", 0.1423, 0.4846, 0.9357], ["Al", 0.1732, 0.9619, 0.7695], ["Al", 0.2954, 0.8508, 0.7382], ["O", 0.7392, 0.1079, 0.795], ["O", 0.3359, 0.0314, 0.7474], ["Al", 0.6538, 0.1779, 0.679], ["O", 0.448, 0.4173, 0.871], ["O", 0.0213, 0.9655, 0.7565], ["Al", 0.8264, 0.2586, 0.8859], ["O", 0.1637, 0.35, 0.9635], ["O", 0.8245, 0.1849, 0.6529], ["O", 0.5173, 0.2049, 0.6997], ["O", 0.6707, 0.9607, 0.8563], ["O", 0.5219, 0.0082, 0.6542], ["Al", 0.7182, 0.7473, 0.9359], ["Sn", 0.431, 0.391, 0.9207], ["Al", 0.8729, 0.7273, 0.8431], ["O", 0.8943, 0.7493, 0.803], ["O", 0.5117, 0.9989, 0.9626], ["O", 0.3257, 0.2052, 0.6535], ["Al", 0.2965, 0.4746, 0.869]]}, "structure_after_r2scan": {"lattice_angstrom": [[9.228, 5.328, 0.0], [-9.228, 5.328, 0.0], [0.0, 0.0, 44.474]], "sites_fractional": [["Si", 0.0001, 0.4997, 0.6165], ["Si", 0.1613, 0.8289, 0.6164], ["Si", 0.0022, 0.0002, 0.6148], ["Si", 0.1581, 0.3281, 0.616], ["Si", 0.3308, 0.6671, 0.6164], ["Si", 0.3313, 0.1716, 0.616], ["Si", 0.5022, 0.5039, 0.6159], ["Si", 0.6635, 0.8324, 0.6163], ["Si", 0.501, 0.0019, 0.6167], ["Si", 0.6631, 0.332, 0.6164], ["Si", 0.8328, 0.6731, 0.6159], ["Si", 0.8301, 0.169, 0.6164], ["C", 0.1653, 0.6658, 0.6019], ["C", 0.3315, 0.0007, 0.6042], ["C", 0.1656, 0.1677, 0.6008], ["C", 0.3305, 0.4985, 0.6037], ["C", 0.4983, 0.834, 0.6024], ["C", 0.4995, 0.3358, 0.602], ["C", 0.6654, 0.669, 0.6014], ["C", 0.8318, 0.0006, 0.6035], ["C", 0.6645, 0.1671, 0.6017], ["C", 0.8321, 0.5018, 0.6039], ["C", 0.9996, 0.8335, 0.6008], ["C", 0.9962, 0.3333, 0.6015], ["Si", 0.1663, 0.6663, 0.5597], ["Si", 0.3329, 0.0, 0.5604], ["Si", 0.1667, 0.1669, 0.5592], ["Si", 0.3326, 0.4994, 0.5602], ["Si", 0.4997, 0.8334, 0.5598], ["Si", 0.4999, 0.3338, 0.5596], ["Si", 0.6665, 0.6672, 0.5593], ["Si", 0.8328, 0.0, 0.5601], ["Si", 0.6663, 0.1667, 0.5596], ["Si", 0.8332, 0.5003, 0.5603], ["Si", 0.0001, 0.8331, 0.5592], ["Si", 0.9992, 0.3333, 0.5595], ["C", 0.1667, 0.5, 0.5455], ["C", 0.3333, 0.8333, 0.5455], ["C", 0.1667, 1.0, 0.5455], ["C", 0.3333, 0.3333, 0.5455], ["C", 0.5, 0.6667, 0.5455], ["C", 0.5, 0.1667, 0.5455], ["C", 0.6667, 0.5, 0.5455], ["C", 0.8333, 0.8333, 0.5455], ["C", 0.6667, 1.0, 0.5455], ["C", 0.8333, 0.3333, 0.5455], ["C", 0.0, 0.6667, 0.5455], ["C", 0.0, 0.1667, 0.5455], ["Si", 0.1667, 0.5, 0.503], ["Si", 0.3333, 0.8333, 0.503], ["Si", 0.1667, 1.0, 0.503], ["Si", 0.3333, 0.3333, 0.503], ["Si", 0.5, 0.6667, 0.503], ["Si", 0.5, 0.1667, 0.503], ["Si", 0.6667, 0.5, 0.503], ["Si", 0.8333, 0.8333, 0.503], ["Si", 0.6667, 1.0, 0.503], ["Si", 0.8333, 0.3333, 0.503], ["Si", 0.0, 0.6667, 0.503], ["Si", 0.0, 0.1667, 0.503], ["C", 0.1667, 0.6667, 0.4888], ["C", 0.3333, 0.0, 0.4888], ["C", 0.1667, 0.1667, 0.4888], ["C", 0.3333, 0.5, 0.4888], ["C", 0.5, 0.8333, 0.4888], ["C", 0.5, 0.3333, 0.4888], ["C", 0.6667, 0.6667, 0.4888], ["C", 0.8333, 0.0, 0.4888], ["C", 0.6667, 0.1667, 0.4888], ["C", 0.8333, 0.5, 0.4888], ["C", 0.0, 0.8333, 0.4888], ["C", 0.0, 0.3333, 0.4888], ["Si", 0.1667, 0.6667, 0.4463], ["Si", 0.3333, 0.0, 0.4463], ["Si", 0.1667, 0.1667, 0.4463], ["Si", 0.3333, 0.5, 0.4463], ["Si", 0.5, 0.8333, 0.4463], ["Si", 0.5, 0.3333, 0.4463], ["Si", 0.6667, 0.6667, 0.4463], ["Si", 0.8333, 0.0, 0.4463], ["Si", 0.6667, 0.1667, 0.4463], ["Si", 0.8333, 0.5, 0.4463], ["Si", 0.0, 0.8333, 0.4463], ["Si", 0.0, 0.3333, 0.4463], ["C", 1.0, 0.5, 0.4323], ["C", 0.1667, 0.8333, 0.4323], ["C", 0.0, 0.0, 0.4323], ["C", 0.1667, 0.3333, 0.4323], ["C", 0.3333, 0.6667, 0.4323], ["C", 0.3333, 0.1667, 0.4323], ["C", 0.5, 0.5, 0.4323], ["C", 0.6667, 0.8333, 0.4323], ["C", 0.5, 1.0, 0.4323], ["C", 0.6667, 0.3333, 0.4323], ["C", 0.8333, 0.6667, 0.4323], ["C", 0.8333, 0.1667, 0.4323], ["Si", 1.0, 0.5, 0.3897], ["Si", 0.1667, 0.8333, 0.3897], ["Si", 0.0, 0.0, 0.3897], ["Si", 0.1667, 0.3333, 0.3897], ["Si", 0.3333, 0.6667, 0.3897], ["Si", 0.3333, 0.1667, 0.3897], ["Si", 0.5, 0.5, 0.3897], ["Si", 0.6667, 0.8333, 0.3897], ["Si", 0.5, 1.0, 0.3897], ["Si", 0.6667, 0.3333, 0.3897], ["Si", 0.8333, 0.6667, 0.3897], ["Si", 0.8333, 0.1667, 0.3897], ["C", 0.1667, 0.6667, 0.3755], ["C", 0.3333, 0.0, 0.3755], ["C", 0.1667, 0.1667, 0.3755], ["C", 0.3333, 0.5, 0.3755], ["C", 0.5, 0.8333, 0.3755], ["C", 0.5, 0.3333, 0.3755], ["C", 0.6667, 0.6667, 0.3755], ["C", 0.8333, 0.0, 0.3755], ["C", 0.6667, 0.1667, 0.3755], ["C", 0.8333, 0.5, 0.3755], ["C", 0.0, 0.8333, 0.3755], ["C", 0.0, 0.3333, 0.3755], ["H", 0.1667, 0.6667, 0.3515], ["H", 0.3333, 0.0, 0.3515], ["H", 0.1667, 0.1667, 0.3515], ["H", 0.3333, 0.5, 0.3515], ["H", 0.5, 0.8333, 0.3515], ["H", 0.5, 0.3333, 0.3515], ["H", 0.6667, 0.6667, 0.3515], ["H", 0.8333, 0.0, 0.3515], ["H", 0.6667, 0.1667, 0.3515], ["H", 0.8333, 0.5, 0.3515], ["H", 0.0, 0.8333, 0.3515], ["H", 0.0, 0.3333, 0.3515], ["Si", 0.0033, 0.5001, 0.0024], ["Si", 0.1668, 0.8296, 0.0008], ["Si", 0.0138, 0.0023, 0.9987], ["Si", 0.1692, 0.3344, 0.0002], ["Si", 0.3352, 0.6677, 0.0009], ["Si", 0.3406, 0.1711, 0.0004], ["Si", 0.504, 0.5004, 0.9987], ["Si", 0.6681, 0.8325, 0.0014], ["Si", 0.5056, 0.0012, 0.0006], ["Si", 0.6761, 0.3324, 0.9993], ["Si", 0.835, 0.674, 0.0001], ["Si", 0.8326, 0.1559, 0.9984], ["C", 0.1694, 0.6663, 0.0154], ["C", 0.3354, 0.999, 0.0134], ["C", 0.1732, 0.1707, 0.0143], ["C", 0.3377, 0.5014, 0.0136], ["C", 0.502, 0.834, 0.0146], ["C", 0.5083, 0.336, 0.0131], ["C", 0.667, 0.6658, 0.0143], ["C", 0.8402, 0.9962, 0.0137], ["C", 0.6708, 0.1656, 0.0143], ["C", 0.8362, 0.5044, 0.0133], ["C", 0.0034, 0.8327, 0.0145], ["C", 0.9986, 0.3291, 0.0136], ["Si", 0.1671, 0.6668, 0.0572], ["Si", 0.3335, 0.9996, 0.0563], ["Si", 0.1674, 0.1674, 0.0565], ["Si", 0.3344, 0.5002, 0.0563], ["Si", 0.5001, 0.8335, 0.0569], ["Si", 0.5016, 0.3341, 0.0561], ["Si", 0.6666, 0.6662, 0.0567], ["Si", 0.8353, 0.9995, 0.0562], ["Si", 0.6674, 0.1664, 0.0565], ["Si", 0.8333, 0.5009, 0.0564], ["Si", 0.0003, 0.8331, 0.0567], ["Si", 0.9991, 0.3315, 0.0563], ["C", 0.1667, 0.5, 0.0706], ["C", 0.3333, 0.8333, 0.0706], ["C", 0.1667, 1.0, 0.0706], ["C", 0.3333, 0.3333, 0.0706], ["C", 0.5, 0.6667, 0.0706], ["C", 0.5, 0.1667, 0.0706], ["C", 0.6667, 0.5, 0.0706], ["C", 0.8333, 0.8333, 0.0706], ["C", 0.6667, 1.0, 0.0706], ["C", 0.8333, 0.3333, 0.0706], ["C", 0.0, 0.6667, 0.0706], ["C", 0.0, 0.1667, 0.0706], ["Si", 0.1667, 0.5, 0.1132], ["Si", 0.3333, 0.8333, 0.1132], ["Si", 0.1667, 1.0, 0.1132], ["Si", 0.3333, 0.3333, 0.1132], ["Si", 0.5, 0.6667, 0.1132], ["Si", 0.5, 0.1667, 0.1132], ["Si", 0.6667, 0.5, 0.1132], ["Si", 0.8333, 0.8333, 0.1132], ["Si", 0.6667, 1.0, 0.1132], ["Si", 0.8333, 0.3333, 0.1132], ["Si", 0.0, 0.6667, 0.1132], ["Si", 0.0, 0.1667, 0.1132], ["C", 0.1667, 0.6667, 0.1274], ["C", 0.3333, 0.0, 0.1274], ["C", 0.1667, 0.1667, 0.1274], ["C", 0.3333, 0.5, 0.1274], ["C", 0.5, 0.8333, 0.1274], ["C", 0.5, 0.3333, 0.1274], ["C", 0.6667, 0.6667, 0.1274], ["C", 0.8333, 0.0, 0.1274], ["C", 0.6667, 0.1667, 0.1274], ["C", 0.8333, 0.5, 0.1274], ["C", 0.0, 0.8333, 0.1274], ["C", 0.0, 0.3333, 0.1274], ["Si", 0.1667, 0.6667, 0.1699], ["Si", 0.3333, 0.0, 0.1699], ["Si", 0.1667, 0.1667, 0.1699], ["Si", 0.3333, 0.5, 0.1699], ["Si", 0.5, 0.8333, 0.1699], ["Si", 0.5, 0.3333, 0.1699], ["Si", 0.6667, 0.6667, 0.1699], ["Si", 0.8333, 0.0, 0.1699], ["Si", 0.6667, 0.1667, 0.1699], ["Si", 0.8333, 0.5, 0.1699], ["Si", 0.0, 0.8333, 0.1699], ["Si", 0.0, 0.3333, 0.1699], ["C", 1.0, 0.5, 0.1839], ["C", 0.1667, 0.8333, 0.1839], ["C", 0.0, 0.0, 0.1839], ["C", 0.1667, 0.3333, 0.1839], ["C", 0.3333, 0.6667, 0.1839], ["C", 0.3333, 0.1667, 0.1839], ["C", 0.5, 0.5, 0.1839], ["C", 0.6667, 0.8333, 0.1839], ["C", 0.5, 1.0, 0.1839], ["C", 0.6667, 0.3333, 0.1839], ["C", 0.8333, 0.6667, 0.1839], ["C", 0.8333, 0.1667, 0.1839], ["Si", 1.0, 0.5, 0.2265], ["Si", 0.1667, 0.8333, 0.2265], ["Si", 0.0, 0.0, 0.2265], ["Si", 0.1667, 0.3333, 0.2265], ["Si", 0.3333, 0.6667, 0.2265], ["Si", 0.3333, 0.1667, 0.2265], ["Si", 0.5, 0.5, 0.2265], ["Si", 0.6667, 0.8333, 0.2265], ["Si", 0.5, 1.0, 0.2265], ["Si", 0.6667, 0.3333, 0.2265], ["Si", 0.8333, 0.6667, 0.2265], ["Si", 0.8333, 0.1667, 0.2265], ["C", 0.1667, 0.6667, 0.2406], ["C", 0.3333, 0.0, 0.2406], ["C", 0.1667, 0.1667, 0.2406], ["C", 0.3333, 0.5, 0.2406], ["C", 0.5, 0.8333, 0.2406], ["C", 0.5, 0.3333, 0.2406], ["C", 0.6667, 0.6667, 0.2406], ["C", 0.8333, 0.0, 0.2406], ["C", 0.6667, 0.1667, 0.2406], ["C", 0.8333, 0.5, 0.2406], ["C", 0.0, 0.8333, 0.2406], ["C", 0.0, 0.3333, 0.2406], ["H", 0.1667, 0.6667, 0.2647], ["H", 0.3333, 0.0, 0.2647], ["H", 0.1667, 0.1667, 0.2647], ["H", 0.3333, 0.5, 0.2647], ["H", 0.5, 0.8333, 0.2647], ["H", 0.5, 0.3333, 0.2647], ["H", 0.6667, 0.6667, 0.2647], ["H", 0.8333, 0.0, 0.2647], ["H", 0.6667, 0.1667, 0.2647], ["H", 0.8333, 0.5, 0.2647], ["H", 0.0, 0.8333, 0.2647], ["H", 0.0, 0.3333, 0.2647], ["Al", 0.3578, 0.3669, 0.7725], ["O", 0.2907, 0.7812, 0.6998], ["Al", 0.164, 0.0325, 0.8844], ["O", 0.764, 0.712, 0.7533], ["O", 0.9613, 0.3574, 0.7593], ["Al", 0.0111, 0.8413, 0.6756], ["O", 0.1754, 0.292, 0.7573], ["Al", 0.7436, 0.3647, 0.841], ["O", 0.6218, 0.1812, 0.8398], ["O", 0.9019, 0.1242, 0.8737], ["O", 0.8749, 0.3605, 0.8643], ["Sn", 0.4981, 0.3591, 0.6815], ["O", 0.6475, 0.2005, 0.7511], ["O", 0.0543, 0.0013, 0.9637], ["O", 0.2208, 0.9446, 0.8069], ["Al", 0.0185, 0.1373, 0.8421], ["O", 0.4584, 0.6257, 0.8585], ["O", 0.5561, 0.71, 0.7079], ["O", 0.5294, 0.522, 0.653], ["O", 0.5606, 0.2946, 0.9144], ["O", 0.0117, 0.9824, 0.8618], ["O", 0.8524, 0.5205, 0.7473], ["Al", 0.1478, 0.6693, 0.8776], ["O", 0.6821, 0.1177, 0.9131], ["Al", 0.5374, 0.1378, 0.9315], ["O", 0.3201, 0.6736, 0.9639], ["O", 0.6141, 0.0059, 0.7056], ["O", 0.3047, 0.3246, 0.6983], ["Al", 0.1255, 0.6375, 0.6812], ["O", 0.8928, 0.4553, 0.8133], ["Al", 0.8384, 0.6471, 0.7219], ["Sn", 0.9971, 0.6027, 0.7817], ["Al", 0.6411, 0.041, 0.8254], ["O", 0.4962, 0.8373, 0.9193], ["O", 0.1356, 0.8023, 0.6528], ["O", 0.647, 0.8154, 0.6541], ["Al", 0.3378, 0.8285, 0.939], ["O", 0.3143, 0.8273, 0.8653], ["O", 0.1231, 0.2963, 0.6521], ["Al", 0.6864, 0.9747, 0.9382], ["O", 0.4562, 0.9027, 0.8164], ["O", 0.1228, 0.0063, 0.6993], ["O", 0.7125, 0.5086, 0.847], ["O", 0.0085, 0.5074, 0.9655], ["Al", 0.9795, 0.32, 0.6768], ["Sn", 0.3914, 0.724, 0.7883], ["O", 0.1336, 0.7735, 0.7566], ["O", 0.834, 0.7038, 0.9623], ["O", 0.6721, 0.5422, 0.7006], ["O", 0.9443, 0.0222, 0.8059], ["O", 0.3539, 0.9946, 0.9242], ["O", 0.3694, 0.3017, 0.8069], ["O", 0.014, 0.4926, 0.6536], ["O", 0.424, 0.8555, 0.7533], ["O", 0.823, 0.2998, 0.7001], ["Al", 0.8277, 0.9261, 0.8768], ["O", 0.2012, 0.6738, 0.9153], ["O", 0.6525, 0.8207, 0.9645], ["O", 0.9979, 0.6871, 0.6993], ["O", 0.6433, 0.3122, 0.6531], ["Al", 0.6097, 0.5747, 0.8685], ["O", 0.6045, 0.5836, 0.9086], ["O", 0.3549, 0.1776, 0.9639], ["Al", 0.1731, 0.349, 0.7188], ["O", 0.1951, 0.2682, 0.8551], ["Al", 0.9727, 0.0006, 0.7203], ["Al", 0.5859, 0.6761, 0.7466], ["Sn", 0.9643, 0.1929, 0.779], ["O", 0.5221, 0.5158, 0.9613], ["O", 0.7663, 0.7507, 0.8599], ["Al", 0.0212, 0.4342, 0.8362], ["O", 0.2985, 0.4605, 0.91], ["Sn", 0.6477, 0.0044, 0.7514], ["O", 0.8122, 0.1185, 0.963], ["O", 0.4762, 0.3506, 0.7486], ["O", 0.4173, 0.5603, 0.7675], ["O", 0.0271, 0.1843, 0.7015], ["O", 0.1231, 0.4691, 0.7012], ["O", 0.161, 0.8193, 0.9629], ["O", 0.311, 0.0825, 0.858], ["O", 0.7023, 0.3264, 0.9627], ["O", 0.0256, 0.686, 0.8562], ["O", 0.0853, 0.8967, 0.9129], ["Al", 0.2128, 0.0391, 0.9407], ["O", 0.8349, 0.7059, 0.652], ["Al", 0.3271, 0.9501, 0.8356], ["Sn", 0.4859, 0.8081, 0.8762], ["O", 0.8549, 0.8237, 0.701], ["Al", 0.8568, 0.4316, 0.939], ["Al", 0.6877, 0.6946, 0.6778], ["O", 0.2429, 0.1732, 0.9121], ["Al", 0.3491, 0.2548, 0.8437], ["O", 0.1805, 0.6068, 0.8003], ["Al", 0.4878, 0.2015, 0.7395], ["Al", 0.1614, 0.1627, 0.6748], ["Al", 0.8753, 0.8562, 0.7812], ["Al", 0.9944, 0.751, 0.9375], ["O", 0.1673, 0.5205, 0.8622], ["O", 0.8518, 0.0353, 0.7455], ["O", 0.019, 0.2831, 0.82], ["O", 0.6144, 0.8152, 0.7747], ["Al", 0.8205, 0.345, 0.7377], ["O", 0.0256, 0.0006, 0.651], ["O", 0.7617, 0.8802, 0.9146], ["Sn", 0.4859, 0.8246, 0.6811], ["O", 0.9556, 0.3562, 0.9201], ["O", 0.3277, 0.6768, 0.6534], ["O", 0.9025, 0.5873, 0.9193], ["Sn", 0.1616, 0.4867, 0.9375], ["Al", 0.1776, 0.953, 0.7711], ["Al", 0.2857, 0.8605, 0.7328], ["O", 0.7403, 0.0936, 0.7923], ["O", 0.327, 0.0353, 0.7459], ["Al", 0.6589, 0.1729, 0.6788], ["O", 0.4456, 0.3973, 0.8699], ["O", 0.0275, 0.9552, 0.7566], ["Al", 0.8457, 0.2309, 0.8922], ["O", 0.1743, 0.344, 0.9637], ["O", 0.8232, 0.1851, 0.6533], ["O", 0.522, 0.2042, 0.7007], ["O", 0.6651, 0.9362, 0.8547], ["O", 0.5225, 0.0065, 0.654], ["Al", 0.6788, 0.7007, 0.9396], ["Sn", 0.4321, 0.3725, 0.9211], ["Al", 0.8768, 0.6884, 0.8422], ["O", 0.9131, 0.7309, 0.8026], ["O", 0.5136, 0.9955, 0.9632], ["O", 0.3274, 0.197, 0.6527], ["Al", 0.2924, 0.452, 0.8698]]}, "definitions": "The barrier for holes is the channel's valence edge less the insulator's, and that for electrons is the insulator's conduction edge less the channel's. By our own rule, the glass's valence edge passes over one filled level for every 20 anions, which in oxides usually puts it 0.2 to 0.7 eV under the highest, and with nitrogen can put it further. Its conduction edge passes over up to as many empty levels that are spread over fewer than ten atoms.", "run_times": ["r²SCAN and HSE06 on the channel's crystal (8 atoms): 8 s on 16 vCPUs (Intel Xeon).", "melt, quench and vibrations of the glass with PET-MAD, 6 runs (117 atoms): 1,785 to 2,084 s each on 4 vCPUs (AMD EPYC, Intel Xeon).", "r²SCAN relaxation of the glass in the DFT code, 6 runs (117 atoms): 78 to 272 s each on 16 vCPUs (AMD EPYC).", "levels of the glass in the DFT code, once with HSE06 and twice with dielectric-dependent PBE0, 6 runs (117 atoms): 164 to 583 s each on 16 vCPUs (AMD EPYC, Intel Xeon).", "melt and quench of the insulator on the channel with PET-MAD, 10 runs (297 atoms): 1,209 to 7,583 s each on 16 vCPUs (AMD EPYC).", "r²SCAN relaxation of the stack in the DFT code, 10 runs (393 atoms): 218 to 491 s each on 16 vCPUs (AMD EPYC, Intel Xeon)."]}